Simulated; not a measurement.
{"defect": "Al in place of Mo", "place": "in the electrode's outer plane at interface 1", "stack": "monoclinic HfO₂(010) between Mo(110) electrodes", "series": ["The electrode's outermost Mo site at interface 1, in a stack of monoclinic HfO₂(010) between Mo(110) electrodes, by what takes it", "Al in place of Mo, in a stack of monoclinic HfO₂(010) between Mo(110) electrodes, by its depth"], "model": "The clean cell has 243 atoms and an area of 107 Å², with sides of 10.6 and 10.2 Å. It repeats the electrode and the oxide with no vacuum, so it's a shorted capacitor with two interfaces, whose outer planes of metal are 21.0 Å apart. The electrode is 5 atomic planes of bcc Mo(110). It's strained by +2.5% and −1.0% in the plane, to fit the oxide, which has r²SCAN's lattice. The oxide has its exact formula, with no further oxygen for the electrode. From interface 1 to 2, its planes of 8 cations have 8, 16, 16, 16, 16, 16, 16 and 8 O atoms before, between and after them. The learned potential PET-MAD annealed its faces from 2200 K, with springs that kept the electrode whole and the layers from mixing. r²SCAN took the lowest of 3 such stacks, tried 14 local disturbances on it (none of the last round lowered it by over 0.06 eV), and relaxed its atoms and period. It is one model, and a real interface has many structures.", "method": "Plane-wave PAW DFT, with waves that fade out about a cutoff of 510 eV and end at 561, a shifted 2×2×1 k-mesh and 0.2 eV of Gaussian smearing, extrapolated to none. The meta-GGA r²SCAN relaxed all the atoms. The screened hybrid HSE06, the meta-GGA LAK and the GGA PBEsol are single points on its structures. Each functional's last run had a search for lower electronic states, and a free spin unless a note says otherwise. A hybrid gives the oxide the widest gap of these, and is the least suited to the metal. The learned potential PET-MAD relaxed 11 starts at this site. r²SCAN relaxed 1 of the resulting forms. Before r²SCAN's lowest form was chosen, another learned potential relaxed 64 distortions of the best so far, and r²SCAN relaxed 2 of the new forms that it gave. The lattice is the clean stack's. Every formation energy includes r²SCAN's step to a 4×4×1 mesh, which is −0.00 eV. The oxide's band edges are its bulk's in the same functional, lined up by the potential at its inner atoms. The cell is neutral, so any charge on the defect comes from the electrodes, whose Fermi level sets it. Every value is for this cell's 9.4 × 10¹³ defects per cm², with no correction to a lone defect. Inside the oxide that density favours smaller charges, lowers a positive defect's levels and raises a negative one's. No value has vibrations or temperature.", "known_errors": "Against 10 measured barriers for electrons, in stacks with stoichiometric interfaces, HSE06 was 1.34 eV off on average (42% of their size), mostly too low. That failed our check, as it did no better between like cases than predicting no change. Against 8 measured barriers for electrons, in stacks with oxidised interfaces, HSE06 was 0.80 eV off on average (25% of their size), mostly too low. That failed our check, as it did no better between like cases than predicting no change. A defect's shift of the barrier had the measured sign in 9 of 9 cases in HSE06, as a median over sites, though 7 of those medians were under 0.1 eV. No formation energy or size of a shift was checked. Where this model's barriers differ from a real gate's, a defect inside the oxide can take another charge there, and its energy differs by about its charge times that. In r²SCAN, doubling the cell's area (at one k-point) lowered the formation energies of charged defects inside the oxide by 0.07 to 0.21 eV in HfO₂ (four cases, averaging 3.5% of their mean size) and by 0.4 to 0.5 eV in SiO₂ (three, 23%). It moved two in amorphous Al₂O₃ by −0.1 and +0.7 eV, the second of which had rebuilt the small cell's glass, and two at an interface by up to 0.06 eV. A harder search, from other random starts, agreed within 0.02 eV in 22 of 23 sampled cases, and lowered one O vacancy in a glass by 1.4 eV (23%). Both used only PET-MAD. Further starts from another learned potential lowered 5 of 50 cases by over 0.1 eV, by a median of 0.4 eV (19%) and up to 4.8, and the method says whether this case had those. No search annealed, so a lower form can still be missed, above all in a glass.", "conventions": "A formation energy exchanges atoms with fcc Al and bcc Mo. A solid element has its r²SCAN structure and no spin, and a hybrid's energy for a metal is a doubtful zero. Edges and peaks count from the Fermi level, and the near atoms' places from the defect, with z rising through the oxide from interface 1 to 2. The barrier runs from the Fermi level to the oxide's conduction edge. The bands' shift fades towards a far electrode because the two are shorted. The barrier's shift follows that of the bands back to the nearer interface, and a positive one raises the electrode's effective work function.", "the_site_in_the_clean_stack_in_r²SCAN": [{"atom": "Mo72", "bonds_angstrom": ["O 2.16", "Mo 2.61", "Mo 2.66", "Mo 2.69", "Mo 2.71", "Mo 2.71", "Mo 3.01", "Mo 3.06", "Mo 3.16", "Mo 3.19", "Mo 3.23"], "bader_charge": 0.01}], "formation_energy_eV": {"HSE06": -1.11, "LAK": -1.03, "r²SCAN": -0.93, "PBEsol": -0.83}, "electron_barrier_of_the_clean_interface_eV": {"HSE06": 1.49, "LAK": 1.26, "r²SCAN": 1.12, "PBEsol": 0.87}, "shift_of_that_barrier_eV": {"HSE06": 0.02, "LAK": 0.01, "r²SCAN": 0.01, "PBEsol": 0.01}, "agreement_of_the_functionals": {"formation_energy": "the same sign in all, with a spread of 0.28 eV, or 29% of its mean size", "shift_of_the_barrier": "within 0.02 eV of zero in all, with a spread of 0.01 eV"}, "relaxed_structure": {"r²SCAN": {"bonds_angstrom": {"Al244": {"O81": 1.93, "Mo63": 2.71, "Mo60": 2.72, "Mo46": 2.73, "Mo67": 2.78, "Mo51": 3.03, "Mo68": 3.05, "Mo75": 3.1, "Mo55": 3.14}}, "largest_move_of_a_host_atom_angstrom": {"within 5 Å": 0.25, "beyond": 0.05}, "near_atoms_angstrom": {"Al244": [0.0, 0.0, 0.0], "O81": [0.31, 1.11, 1.55], "Mo63": [-0.13, -2.7, 0.16], "Mo60": [1.27, -0.99, -2.18], "Mo46": [-1.19, 1.04, -2.23], "Mo73": [0.33, 2.74, -0.12], "Mo67": [-2.71, -0.62, -0.05], "Hf89": [0.28, -0.44, 2.96], "Mo51": [-1.44, -1.62, -2.11], "Mo68": [2.96, 0.7, -0.04], "Mo75": [2.41, -1.96, 0.0], "Mo55": [1.51, 1.7, -2.17], "Mo61": [-2.45, 2.0, -0.14], "Hf85": [1.76, 2.42, 2.47], "O93": [1.97, 0.61, 3.47], "O79": [-2.0, 3.23, 1.56], "O76": [3.81, -1.05, 1.53]}}}, "other_minima_without_the_electronic_search": {"r²SCAN": [{"eV_higher": 0.13, "bonded_to": "seven Mo and two O"}, {"eV_higher": 0.45, "bonded_to": "eight Mo and one O"}]}, "electrons": {"HSE06": {"oxide_edges_nearest_the_defect_in_the_clean_stack_eV": {"valence": -4.2, "conduction": 1.49}, "bader_charges": {"Al244": 1.17, "O81": -1.54, "Mo63": -0.21, "Mo60": -0.11, "Mo46": -0.09, "Mo67": 0.05, "Mo51": 0.03}, "their_changes_from_the_clean_stack": {"O81": -0.18, "Mo63": -0.28, "Mo60": -0.15, "Mo46": -0.17, "Mo67": -0.14, "Mo51": -0.04}, "spin_on_the_near_atoms_muB": 0.0, "shift_of_the_oxide's_bands_eV_by_distance_from_that_interface": {"4 Å": 0.0, "7 Å": 0.01, "10 Å": 0.01, "14 Å": 0.01, "17 Å": 0.01}}, "LAK": {"oxide_edges_nearest_the_defect_in_the_clean_stack_eV": {"valence": -3.54, "conduction": 1.26}, "bader_charges": {"Al244": 1.01, "O81": -1.53, "Mo63": -0.18, "Mo60": -0.09, "Mo46": -0.05, "Mo67": 0.07, "Mo51": 0.05}, "their_changes_from_the_clean_stack": {"O81": -0.17, "Mo63": -0.26, "Mo60": -0.14, "Mo46": -0.15, "Mo67": -0.12, "Mo51": -0.04}, "spin_on_the_near_atoms_muB": 0.0, "shift_of_the_oxide's_bands_eV_by_distance_from_that_interface": {"4 Å": 0.0, "7 Å": 0.01, "10 Å": 0.01, "14 Å": 0.01, "17 Å": 0.0}}, "r²SCAN": {"oxide_edges_nearest_the_defect_in_the_clean_stack_eV": {"valence": -3.47, "conduction": 1.12}, "bader_charges": {"Al244": 1.15, "O81": -1.52, "Mo63": -0.18, "Mo60": -0.11, "Mo46": -0.09, "Mo67": 0.06, "Mo51": 0.03}, "their_changes_from_the_clean_stack": {"O81": -0.19, "Mo63": -0.27, "Mo60": -0.15, "Mo46": -0.16, "Mo67": -0.14, "Mo51": -0.04}, "spin_on_the_near_atoms_muB": 0.0, "shift_of_the_oxide's_bands_eV_by_distance_from_that_interface": {"4 Å": 0.0, "7 Å": 0.01, "10 Å": 0.01, "14 Å": 0.01, "17 Å": 0.0}}, "PBEsol": {"oxide_edges_nearest_the_defect_in_the_clean_stack_eV": {"valence": -3.1, "conduction": 0.87}, "bader_charges": {"Al244": 1.11, "O81": -1.47, "Mo63": -0.14, "Mo60": -0.11, "Mo46": -0.09, "Mo67": 0.06, "Mo51": 0.01}, "their_changes_from_the_clean_stack": {"O81": -0.2, "Mo63": -0.23, "Mo60": -0.14, "Mo46": -0.15, "Mo67": -0.13, "Mo51": -0.04}, "spin_on_the_near_atoms_muB": 0.0, "shift_of_the_oxide's_bands_eV_by_distance_from_that_interface": {"4 Å": 0.0, "7 Å": 0.01, "10 Å": 0.01, "14 Å": 0.01, "17 Å": 0.0}}}, "run_times": ["search of the defect's forms with the learned potential PET-MAD (243 atoms): 148 s on 16 vCPUs (AMD EPYC).", "relaxation with r²SCAN, 4 runs (243 atoms): 127 to 501 s each on 16 vCPUs (AMD EPYC).", "single point with r²SCAN, 4 runs (243 atoms): 264 to 900 s each on 32 vCPUs (AMD EPYC).", "relaxations with a learned potential, and not DFT (243 atoms): 11 s on one shared H100.", "single point with HSE06, 2 runs (243 atoms): 222 to 265 s each on one H200.", "single point with LAK, 2 runs (243 atoms): 887 to 1,794 s each on 32 vCPUs (AMD EPYC, Intel Xeon).", "single point with PBEsol, 2 runs (243 atoms): 430 to 965 s each on 32 vCPUs (AMD EPYC)."]}